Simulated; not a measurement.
{"formula": "Ag2Al2Te3Se", "space_group": "C2", "property": "band gap", "method": {"name": "HSE06, without phonons or spin–orbit coupling, but for the values that name the coupling", "program": "dft", "known_error": "In our tests on 80 compounds of Cu or Ag, HSE06 missed the measured gap by 0.35 eV on average, and was usually too narrow."}, "notes": ["The change that spin–orbit coupling makes to the gap is from HSE06 made self-consistent with it."], "values": {"band_gap_eV": 2.07, "gap_type": "direct", "valence_top_at": "Γ", "conduction_bottom_at": "Γ", "least_direct_gap_eV": 2.07, "band_gap_with_spin_orbit_eV": 1.91, "least_direct_gap_with_spin_orbit_eV": 1.91}, "structure": {"cell": {"a": 13.18, "b": 6.29, "c": 6.219, "beta": 117.15}, "sites": [["Ag", "4c", 0.1189, 0, 0.8584], ["Al", "4c", 0.1204, 0.478, 0.3821], ["Te", "2a", 0, 0.711, 0], ["Te", "4c", 0.2501, 0.7352, 0.7304], ["Se", "2b", 0, 0.2704, 0.5]], "relaxed_in": "r²SCAN+rVV10", "starting_structure": "a calculated one from the Open Quantum Materials Database"}, "ground_state": {"method": "r²SCAN+rVV10", "program": "dft", "energy_above_hull_meV_per_atom": 16, "band_gap_eV": 1.62, "band_gap_with_spin_orbit_eV": 1.5, "magnetic_order": "none"}, "run_times": {"this_property": ["HSE06 single point with band energies, 2 runs (8 atoms): 27 s (16 k-points, bands at 1 k-point) and 77 s (50 k-points, bands at 3 k-points) on 16 vCPUs (AMD EPYC).", "HSE06+SOC single point with band energies (8 atoms, 16 k-points, bands at 1 k-point): 2.4 min on 16 vCPUs (Intel Xeon).", "Together these used 66 vCPU-minutes."]}}